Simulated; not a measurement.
{"material": "amorphous Ga₀.₉Ta₀.₁O₁.₆ on Ge", "family": "amorphous insulators on silicon, germanium and other cubic channels", "design": {"channel": "Ge", "host": "Ga", "guest": "Ta", "share": 0.1, "nitrogen": 0}, "what": "one periodic stack of amorphous Ga₀.₉Ta₀.₁O₁.₆ and Ge(001), with two interfaces", "formula": "Ga50Ta6Ge88O106", "method": "A stack is periodic, with two abrupt interfaces on Ge(001), and has no native oxide, interlayer, hydrogen or fixed charge. The insulator has just enough extra anions to take the electrons of the faces' cut bonds. The insulator was melted and quenched between the faces by the learned potential PET-MAD, with every mass set to 25 u, under restraints that keep the channel whole, its back bonds free of anions, the anions apart and the film unpolarised. Then r²SCAN relaxed it for up to about eight steps at one k-point, with the channel's inner planes held, and lined up the two sides by the potentials at their atoms. The insulator's edges are medians over 6 cells of the glass alone, which PET-MAD quenched and r²SCAN relaxed. They are from PBE0 with 1/ε∞ of exact exchange, in one snapshot of PET-MAD's zero-point and 300 K vibrations. The channel's edges are HSE06's at r²SCAN's lattice, with the valence edge raised as spin–orbit coupling raises r²SCAN's. The code is our DFT code, but for the channel's lattice and spin–orbit shift and the glass's ε∞, which are VASP's.", "check_against_measurements": {"summary": "This method failed its check, against internal photoemission from one group on 12 channels and photoemission from seven groups on silicon. Between channels, a change in the insulator's conduction edge over the channel's valence edge was 0.68 eV off (root mean square), where 0.5 was allowed and predicting no change gives 0.70. A change of insulator was 0.69 eV off for electrons, against 0.64, and 0.87 for holes, against 0.92. Without silica, both were about twice as far off as predicting no change. Against internal photoemission, the conduction edges of insulators other than silica lay 0.5 eV too low on silicon, on average, and 0.5 eV too high on germanium. Barriers for holes were 0.7 eV too high on average, and Al₂O₃'s and HfO₂'s on silicon 0.9 to 2.3 eV too high. Nine of the alloy channels weren't compared, SiGe among them. The channel's gap, which the barrier for electrons subtracts, is unchecked, as are the density, the permittivity and the bonds.", "properties": {}}, "caveats": ["The potential feels no long-range field, and it sets where the ions near the interface end up, and so the interface's dipole. Melting eight pairs again in r²SCAN moved their mean barriers by up to 0.7 eV, and the standard errors leave that out.", "A stack has a gap if r²SCAN gives it over 0.3 eV at its one k-point. The others are averaged in, and the mean is unsound if they are the majority.", "By our own rule, a cell is partly crystallised if its cations' strongest Bragg peak is over half a perfect crystal's. Glassy ones have 0.15 to 0.4 of it, and some lie between.", "The hybrid's gaps of these glasses can miss those of real films by about 2 eV either way. Silica's is 9.9 eV against a measured 8.9 (Afanas'ev and Stesmans, 2000)."], "this_stack": {"electron_barrier_ev": 0.422, "hole_barrier_ev": 3.959, "r2scan_gap_at_one_k_point_ev": 0.859}, "mean_of_all_stacks": {"electron_barrier_ev": 0.684, "hole_barrier_ev": 3.696, "percent_with_a_gap": 100.0}, "partly_crystallised": false, "strongest_bragg_peak_of_the_cations": 0.296, "mean_atom_of_the_channel_faces": {"bonds_to_insulator_anions": 2.125, "bonds_to_insulator_cations": 0.0, "bonds_along_the_face": 0.0, "share_with_under_four_bonds": 0.0}, "largest_force_left_ev_angstrom": 0.178, "quench_ps": 15.3, "structure_from_learned_potential": {"lattice_angstrom": [[11.361, 0.0, 0.0], [0.0, 11.361, 0.0], [0.0, 0.0, 32.147]], "sites_fractional": [["Ge", 0.0175, 0.0119, 0.4495], ["Ge", 0.2299, 0.2326, 0.4448], ["Ge", 0.0373, 0.5327, 0.4407], ["Ge", 0.2361, 0.7511, 0.4367], ["Ge", 0.5372, 0.0167, 0.4475], ["Ge", 0.7415, 0.2338, 0.4334], ["Ge", 0.5263, 0.5174, 0.4426], ["Ge", 0.7444, 0.7171, 0.4381], ["Ge", 0.1279, 0.3739, 0.3985], ["Ge", 0.3798, 0.1194, 0.4035], ["Ge", 0.1223, 0.8858, 0.395], ["Ge", 0.3778, 0.6254, 0.3998], ["Ge", 0.6268, 0.3797, 0.3959], ["Ge", 0.8862, 0.1183, 0.3959], ["Ge", 0.6334, 0.8721, 0.4001], ["Ge", 0.8885, 0.6214, 0.3943], ["Ge", 0.0019, 0.2528, 0.3536], ["Ge", 0.256, 0.0036, 0.3542], ["Ge", 0.002, 0.7563, 0.3521], ["Ge", 0.2547, 0.4993, 0.3548], ["Ge", 0.4976, 0.2498, 0.3556], ["Ge", 0.7532, 0.998, 0.354], ["Ge", 0.5009, 0.7517, 0.3555], ["Ge", 0.7547, 0.5003, 0.3526], ["Ge", 0.125, 0.125, 0.3092], ["Ge", 0.375, 0.375, 0.3092], ["Ge", 0.125, 0.625, 0.3092], ["Ge", 0.375, 0.875, 0.3092], ["Ge", 0.625, 0.125, 0.3092], ["Ge", 0.875, 0.375, 0.3092], ["Ge", 0.625, 0.625, 0.3092], ["Ge", 0.875, 0.875, 0.3092], ["Ge", 0.0, 0.0, 0.2651], ["Ge", 0.25, 0.25, 0.2651], ["Ge", 0.0, 0.5, 0.2651], ["Ge", 0.25, 0.75, 0.2651], ["Ge", 0.5, 0.0, 0.2651], ["Ge", 0.75, 0.25, 0.2651], ["Ge", 0.5, 0.5, 0.2651], ["Ge", 0.75, 0.75, 0.2651], ["Ge", 0.125, 0.375, 0.2209], ["Ge", 0.375, 0.125, 0.2209], ["Ge", 0.125, 0.875, 0.2209], ["Ge", 0.375, 0.625, 0.2209], ["Ge", 0.625, 0.375, 0.2209], ["Ge", 0.875, 0.125, 0.2209], ["Ge", 0.625, 0.875, 0.2209], ["Ge", 0.875, 0.625, 0.2209], ["Ge", 0.0, 0.25, 0.1767], ["Ge", 0.25, 0.0, 0.1767], ["Ge", 0.0, 0.75, 0.1767], ["Ge", 0.25, 0.5, 0.1767], ["Ge", 0.5, 0.25, 0.1767], ["Ge", 0.75, 0.0, 0.1767], ["Ge", 0.5, 0.75, 0.1767], ["Ge", 0.75, 0.5, 0.1767], ["Ge", 0.125, 0.125, 0.1325], ["Ge", 0.375, 0.375, 0.1325], ["Ge", 0.125, 0.625, 0.1325], ["Ge", 0.375, 0.875, 0.1325], ["Ge", 0.625, 0.125, 0.1325], ["Ge", 0.875, 0.375, 0.1325], ["Ge", 0.625, 0.625, 0.1325], ["Ge", 0.875, 0.875, 0.1325], ["Ge", 0.9998, 0.9982, 0.0879], ["Ge", 0.2565, 0.2482, 0.0876], ["Ge", 0.9991, 0.5006, 0.0873], ["Ge", 0.251, 0.756, 0.0863], ["Ge", 0.4989, 0.0013, 0.084], ["Ge", 0.7481, 0.255, 0.087], ["Ge", 0.5049, 0.4942, 0.0873], ["Ge", 0.7497, 0.7553, 0.0848], ["Ge", 0.1481, 0.3911, 0.0468], ["Ge", 0.3794, 0.1343, 0.0375], ["Ge", 0.1194, 0.8747, 0.04], ["Ge", 0.3928, 0.6365, 0.0462], ["Ge", 0.6083, 0.3577, 0.0384], ["Ge", 0.9026, 0.1531, 0.0477], ["Ge", 0.6369, 0.8933, 0.037], ["Ge", 0.8745, 0.6219, 0.041], ["Ge", 0.047, 0.2731, 0.9955], ["Ge", 0.2201, 0.0312, 0.9962], ["Ge", 0.0284, 0.7126, 0.9963], ["Ge", 0.2635, 0.5278, 0.0006], ["Ge", 0.5047, 0.1962, 0.9724], ["Ge", 0.7867, 0.0302, 0.0003], ["Ge", 0.5296, 0.7347, 0.9975], ["Ge", 0.7217, 0.5121, 0.9994], ["O", 0.1212, 0.1263, 0.4713], ["Ga", 0.4236, 0.1078, 0.8479], ["O", 0.4914, 0.193, 0.6696], ["Ga", 0.2482, 0.8067, 0.8142], ["O", 0.9632, 0.0333, 0.8224], ["Ta", 0.529, 0.8539, 0.8398], ["O", 0.6211, 0.4209, 0.7065], ["O", 0.1136, 0.0043, 0.5687], ["O", 0.9737, 0.2155, 0.5364], ["O", 0.751, 0.0905, 0.7732], ["O", 0.1664, 0.4443, 0.6249], ["O", 0.6528, 0.3534, 0.6174], ["O", 0.4648, 0.2861, 0.5552], ["O", 0.0158, 0.4282, 0.5649], ["Ga", 0.9787, 0.8188, 0.7668], ["O", 0.5002, 0.4451, 0.4893], ["Ga", 0.3843, 0.1966, 0.7556], ["Ga", 0.8322, 0.1537, 0.5175], ["O", 0.9379, 0.2129, 0.9015], ["O", 0.7751, 0.0935, 0.9468], ["Ta", 0.6284, 0.6749, 0.6053], ["Ga", 0.6301, 0.295, 0.5633], ["O", 0.6392, 0.1325, 0.4574], ["O", 0.1872, 0.8763, 0.6293], ["Ga", 0.9153, 0.3605, 0.6948], ["O", 0.8347, 0.7228, 0.7666], ["Ga", 0.4786, 0.3426, 0.8947], ["Ga", 0.4118, 0.6239, 0.9092], ["Ta", 0.8896, 0.8662, 0.5179], ["O", 0.0291, 0.4216, 0.7308], ["Ga", 0.9153, 0.1205, 0.7672], ["O", 0.467, 0.5223, 0.8078], ["O", 0.3238, 0.8484, 0.4664], ["O", 0.8798, 0.5268, 0.8023], ["O", 0.2454, 0.654, 0.7942], ["O", 0.759, 0.6418, 0.8724], ["Ga", 0.2271, 0.2827, 0.8374], ["Ga", 0.6965, 0.5238, 0.8997], ["Ga", 0.6403, 0.166, 0.813], ["O", 0.1722, 0.8748, 0.8565], ["Ga", 0.1481, 0.5166, 0.5713], ["O", 0.1403, 0.6096, 0.9842], ["O", 0.1498, 0.875, 0.7715], ["O", 0.7651, 0.4588, 0.948], ["Ga", 0.4514, 0.9308, 0.9316], ["O", 0.2706, 0.5875, 0.8776], ["Ga", 0.7227, 0.0037, 0.9], ["O", 0.9769, 0.807, 0.5607], ["O", 0.6278, 0.6249, 0.9767], ["O", 0.5261, 0.2337, 0.8539], ["O", 0.1683, 0.6723, 0.573], ["O", 0.515, 0.9708, 0.5026], ["O", 0.8221, 0.7495, 0.4846], ["O", 0.0419, 0.1679, 0.63], ["O", 0.6352, 0.6216, 0.4575], ["O", 0.3108, 0.8289, 0.5566], ["O", 0.6303, 0.2681, 0.9432], ["Ga", 0.8992, 0.1507, 0.8515], ["O", 0.3014, 0.1251, 0.6272], ["O", 0.3371, 0.3782, 0.8676], ["O", 0.6154, 0.6082, 0.7482], ["O", 0.7479, 0.9202, 0.5432], ["O", 0.114, 0.1378, 0.9725], ["Ga", 0.1369, 0.8341, 0.5744], ["O", 0.5946, 0.9069, 0.8952], ["O", 0.7731, 0.3798, 0.8775], ["Ta", 0.7934, 0.2803, 0.9303], ["O", 0.6553, 0.7864, 0.8124], ["Ga", 0.802, 0.4347, 0.6049], ["Ga", 0.5525, 0.3495, 0.6628], ["Ta", 0.1479, 0.0234, 0.7411], ["O", 0.144, 0.6374, 0.4593], ["O", 0.847, 0.9033, 0.8897], ["Ga", 0.9395, 0.8878, 0.9373], ["Ga", 0.6895, 0.5804, 0.6967], ["O", 0.0368, 0.8897, 0.4842], ["O", 0.917, 0.3681, 0.6373], ["O", 0.0507, 0.9778, 0.9089], ["Ga", 0.099, 0.2337, 0.911], ["O", 0.7767, 0.3757, 0.5517], ["Ga", 0.3113, 0.5237, 0.825], ["Ga", 0.4103, 0.8912, 0.736], ["O", 0.1143, 0.3607, 0.8705], ["O", 0.9636, 0.4881, 0.4848], ["O", 0.7678, 0.5907, 0.5961], ["Ga", 0.748, 0.8865, 0.6624], ["Ga", 0.2138, 0.9888, 0.8963], ["Ga", 0.3336, 0.2418, 0.6657], ["O", 0.1999, 0.2503, 0.5681], ["O", 0.7393, 0.1346, 0.8639], ["O", 0.9669, 0.7788, 0.8245], ["O", 0.5321, 0.0445, 0.9607], ["O", 0.5739, 0.8941, 0.7425], ["O", 0.9004, 0.2557, 0.8073], ["Ga", 0.0676, 0.3112, 0.6043], ["O", 0.879, 0.0261, 0.4875], ["Ga", 0.2188, 0.4484, 0.9072], ["Ga", 0.1323, 0.1357, 0.5335], ["O", 0.5412, 0.1559, 0.7589], ["Ga", 0.3121, 0.8085, 0.656], ["O", 0.3205, 0.0336, 0.7384], ["O", 0.4535, 0.7321, 0.8675], ["Ga", 0.0012, 0.9087, 0.857], ["Ga", 0.2884, 0.5146, 0.6544], ["Ga", 0.1881, 0.39, 0.7396], ["Ga", 0.935, 0.5631, 0.7483], ["Ga", 0.3599, 0.1624, 0.5723], ["O", 0.3043, 0.5108, 0.55], ["Ga", 0.1551, 0.0421, 0.6248], ["O", 0.0445, 0.683, 0.738], ["O", 0.8811, 0.9119, 0.9885], ["O", 0.9639, 0.9677, 0.7413], ["O", 0.2563, 0.2526, 0.7157], ["O", 0.3368, 0.6589, 0.6323], ["Ga", 0.8317, 0.6826, 0.8259], ["Ga", 0.3535, 0.9271, 0.5148], ["Ga", 0.9497, 0.088, 0.6713], ["O", 0.6577, 0.8326, 0.6171], ["Ga", 0.3777, 0.3932, 0.5203], ["O", 0.818, 0.2783, 0.4792], ["Ga", 0.9204, 0.3738, 0.5201], ["O", 0.6571, 0.0226, 0.6778], ["Ta", 0.5562, 0.4478, 0.7675], ["O", 0.1132, 0.0345, 0.6843], ["O", 0.9947, 0.7405, 0.9443], ["O", 0.2253, 0.4037, 0.7948], ["Ga", 0.8184, 0.3879, 0.8213], ["O", 0.3049, 0.0795, 0.5263], ["O", 0.5829, 0.5957, 0.6526], ["O", 0.3032, 0.7759, 0.7135], ["O", 0.2008, 0.1473, 0.8786], ["O", 0.5074, 0.6632, 0.5667], ["O", 0.4484, 0.7659, 0.9492], ["O", 0.7286, 0.7534, 0.6957], ["O", 0.5491, 0.0222, 0.8239], ["O", 0.8818, 0.962, 0.6489], ["O", 0.6702, 0.3523, 0.7963], ["O", 0.5341, 0.4997, 0.9006], ["O", 0.381, 0.9777, 0.8788], ["Ga", 0.3414, 0.6689, 0.5707], ["O", 0.1247, 0.3522, 0.9496], ["O", 0.8977, 0.297, 0.9749], ["O", 0.3972, 0.8531, 0.7962], ["Ga", 0.6151, 0.0062, 0.5499], ["O", 0.394, 0.3898, 0.6501], ["O", 0.8374, 0.5095, 0.7052], ["Ga", 0.5135, 0.0375, 0.6479], ["O", 0.4281, 0.9154, 0.6709], ["O", 0.4058, 0.258, 0.9367], ["Ga", 0.6765, 0.7648, 0.7531], ["O", 0.4335, 0.3563, 0.7499], ["O", 0.5043, 0.0515, 0.5896], ["O", 0.0882, 0.1543, 0.7655], ["O", 0.2705, 0.319, 0.4868], ["Ga", 0.6375, 0.0459, 0.735], ["O", 0.2469, 0.5256, 0.7106], ["O", 0.3194, 0.1706, 0.8085], ["O", 0.6931, 0.1517, 0.547], ["O", 0.327, 0.5104, 0.9491], ["O", 0.8983, 0.2005, 0.7095], ["Ga", 0.2073, 0.6645, 0.7386], ["O", 0.2842, 0.9671, 0.9497]]}, "structure_after_r2scan": {"lattice_angstrom": [[11.361, 0.0, 0.0], [0.0, 11.361, 0.0], [0.0, 0.0, 32.147]], "sites_fractional": [["Ge", 0.0242, 0.0088, 0.4439], ["Ge", 0.225, 0.2349, 0.4447], ["Ge", 0.0285, 0.5293, 0.442], ["Ge", 0.2316, 0.7412, 0.437], ["Ge", 0.5263, 0.0179, 0.4483], ["Ge", 0.7287, 0.2314, 0.4346], ["Ge", 0.5205, 0.5144, 0.4438], ["Ge", 0.7332, 0.7159, 0.4377], ["Ge", 0.1227, 0.3746, 0.3988], ["Ge", 0.3724, 0.1184, 0.4042], ["Ge", 0.1243, 0.8782, 0.3945], ["Ge", 0.3751, 0.6213, 0.4001], ["Ge", 0.622, 0.3794, 0.3962], ["Ge", 0.8783, 0.1167, 0.3992], ["Ge", 0.6268, 0.8738, 0.4015], ["Ge", 0.881, 0.6204, 0.3958], ["Ge", 0.9973, 0.2492, 0.3542], ["Ge", 0.2538, 0.0014, 0.3535], ["Ge", 0.9975, 0.7524, 0.3521], ["Ge", 0.252, 0.4974, 0.3543], ["Ge", 0.4948, 0.2473, 0.3553], ["Ge", 0.7507, 0.996, 0.3543], ["Ge", 0.4983, 0.7502, 0.3554], ["Ge", 0.7522, 0.4982, 0.3523], ["Ge", 0.125, 0.125, 0.3092], ["Ge", 0.375, 0.375, 0.3092], ["Ge", 0.125, 0.625, 0.3092], ["Ge", 0.375, 0.875, 0.3092], ["Ge", 0.625, 0.125, 0.3092], ["Ge", 0.875, 0.375, 0.3092], ["Ge", 0.625, 0.625, 0.3092], ["Ge", 0.875, 0.875, 0.3092], ["Ge", 0.0, 0.0, 0.2651], ["Ge", 0.25, 0.25, 0.2651], ["Ge", 0.0, 0.5, 0.2651], ["Ge", 0.25, 0.75, 0.2651], ["Ge", 0.5, 0.0, 0.2651], ["Ge", 0.75, 0.25, 0.2651], ["Ge", 0.5, 0.5, 0.2651], ["Ge", 0.75, 0.75, 0.2651], ["Ge", 0.125, 0.375, 0.2209], ["Ge", 0.375, 0.125, 0.2209], ["Ge", 0.125, 0.875, 0.2209], ["Ge", 0.375, 0.625, 0.2209], ["Ge", 0.625, 0.375, 0.2209], ["Ge", 0.875, 0.125, 0.2209], ["Ge", 0.625, 0.875, 0.2209], ["Ge", 0.875, 0.625, 0.2209], ["Ge", 0.0, 0.25, 0.1767], ["Ge", 0.25, 0.0, 0.1767], ["Ge", 0.0, 0.75, 0.1767], ["Ge", 0.25, 0.5, 0.1767], ["Ge", 0.5, 0.25, 0.1767], ["Ge", 0.75, 0.0, 0.1767], ["Ge", 0.5, 0.75, 0.1767], ["Ge", 0.75, 0.5, 0.1767], ["Ge", 0.125, 0.125, 0.1325], ["Ge", 0.375, 0.375, 0.1325], ["Ge", 0.125, 0.625, 0.1325], ["Ge", 0.375, 0.875, 0.1325], ["Ge", 0.625, 0.125, 0.1325], ["Ge", 0.875, 0.375, 0.1325], ["Ge", 0.625, 0.625, 0.1325], ["Ge", 0.875, 0.875, 0.1325], ["Ge", 0.997, 0.9992, 0.0887], ["Ge", 0.2548, 0.2496, 0.088], ["Ge", 0.9967, 0.5015, 0.0883], ["Ge", 0.2478, 0.757, 0.0874], ["Ge", 0.4951, 0.0014, 0.0853], ["Ge", 0.7449, 0.2584, 0.088], ["Ge", 0.5044, 0.4939, 0.0885], ["Ge", 0.7475, 0.7548, 0.0855], ["Ge", 0.1397, 0.3868, 0.047], ["Ge", 0.3697, 0.1271, 0.0385], ["Ge", 0.111, 0.8712, 0.0414], ["Ge", 0.3852, 0.6318, 0.0482], ["Ge", 0.6, 0.3535, 0.0395], ["Ge", 0.8913, 0.1481, 0.0486], ["Ge", 0.6265, 0.8891, 0.0383], ["Ge", 0.8677, 0.619, 0.0419], ["Ge", 0.0309, 0.2628, 0.0002], ["Ge", 0.2076, 0.0253, 0.9985], ["Ge", 0.0184, 0.7126, 0.9992], ["Ge", 0.2522, 0.526, 0.0034], ["Ge", 0.4871, 0.1884, 0.9747], ["Ge", 0.7735, 0.0239, 0.0033], ["Ge", 0.5175, 0.7306, 0.9997], ["Ge", 0.7107, 0.51, 0.003], ["O", 0.1154, 0.1293, 0.4693], ["Ga", 0.4, 0.1004, 0.8499], ["O", 0.4689, 0.187, 0.6718], ["Ga", 0.2244, 0.8013, 0.8157], ["O", 0.9415, 0.0302, 0.8254], ["Ta", 0.5074, 0.8457, 0.8414], ["O", 0.5952, 0.4142, 0.7084], ["O", 0.0978, 0.0027, 0.5701], ["O", 0.9562, 0.2056, 0.5356], ["O", 0.7273, 0.0837, 0.7753], ["O", 0.1455, 0.4376, 0.6255], ["O", 0.6321, 0.3488, 0.6192], ["O", 0.4455, 0.284, 0.5575], ["O", 0.9936, 0.42, 0.5668], ["Ga", 0.9554, 0.8124, 0.7691], ["O", 0.489, 0.4482, 0.4918], ["Ga", 0.3607, 0.1898, 0.7575], ["Ga", 0.8102, 0.1491, 0.5186], ["O", 0.9172, 0.2084, 0.9038], ["O", 0.7589, 0.0871, 0.9499], ["Ta", 0.6059, 0.6708, 0.6073], ["Ga", 0.6116, 0.2893, 0.5649], ["O", 0.6148, 0.144, 0.4584], ["O", 0.1644, 0.8714, 0.6305], ["Ga", 0.8923, 0.3559, 0.6965], ["O", 0.8118, 0.717, 0.7685], ["Ga", 0.4569, 0.3365, 0.8965], ["Ga", 0.3913, 0.6171, 0.9116], ["Ta", 0.8595, 0.8697, 0.5185], ["O", 0.0046, 0.4142, 0.7338], ["Ga", 0.8914, 0.1157, 0.7693], ["O", 0.4434, 0.5169, 0.8095], ["O", 0.3106, 0.8404, 0.4687], ["O", 0.8538, 0.5219, 0.8046], ["O", 0.2221, 0.6476, 0.7962], ["O", 0.7381, 0.636, 0.8753], ["Ga", 0.2051, 0.2771, 0.8396], ["Ga", 0.6764, 0.5178, 0.903], ["Ga", 0.6169, 0.156, 0.8157], ["O", 0.1492, 0.8684, 0.8583], ["Ga", 0.1258, 0.5112, 0.5713], ["O", 0.1332, 0.6131, 0.9878], ["O", 0.1256, 0.8695, 0.7735], ["O", 0.749, 0.4554, 0.9507], ["Ga", 0.4324, 0.9229, 0.9331], ["O", 0.2492, 0.581, 0.8798], ["Ga", 0.7013, 0.9979, 0.9034], ["O", 0.9577, 0.8132, 0.5599], ["O", 0.6183, 0.6232, 0.9797], ["O", 0.504, 0.2247, 0.8566], ["O", 0.1444, 0.6672, 0.5756], ["O", 0.4991, 0.9709, 0.5035], ["O", 0.8147, 0.7471, 0.4837], ["O", 0.0215, 0.1634, 0.6318], ["O", 0.6263, 0.6211, 0.4593], ["O", 0.2895, 0.8245, 0.5576], ["O", 0.6147, 0.261, 0.9478], ["Ga", 0.8755, 0.147, 0.854], ["O", 0.2804, 0.1215, 0.6285], ["O", 0.3154, 0.3722, 0.8697], ["O", 0.5926, 0.6016, 0.7502], ["O", 0.7164, 0.8933, 0.55], ["O", 0.1015, 0.1315, 0.9758], ["Ga", 0.1151, 0.8315, 0.5742], ["O", 0.5747, 0.8986, 0.8963], ["O", 0.7509, 0.3733, 0.8801], ["Ta", 0.7761, 0.2777, 0.9339], ["O", 0.6359, 0.7781, 0.8147], ["Ga", 0.7834, 0.4304, 0.6061], ["Ga", 0.5302, 0.3433, 0.6637], ["Ta", 0.1232, 0.0184, 0.7429], ["O", 0.1322, 0.6371, 0.461], ["O", 0.8264, 0.8974, 0.8936], ["Ga", 0.9228, 0.8826, 0.9402], ["Ga", 0.6646, 0.5734, 0.698], ["O", 0.011, 0.9209, 0.4885], ["O", 0.8946, 0.3623, 0.6395], ["O", 0.031, 0.9741, 0.9112], ["Ga", 0.0787, 0.2285, 0.9135], ["O", 0.7583, 0.3701, 0.5535], ["Ga", 0.2882, 0.5178, 0.827], ["Ga", 0.3867, 0.8852, 0.7376], ["O", 0.0933, 0.3542, 0.8729], ["O", 0.9636, 0.4797, 0.4876], ["O", 0.747, 0.5866, 0.6004], ["Ga", 0.7237, 0.881, 0.6648], ["Ga", 0.1932, 0.9817, 0.8985], ["Ga", 0.3115, 0.2368, 0.6671], ["O", 0.1786, 0.2427, 0.5686], ["O", 0.7166, 0.1246, 0.8656], ["O", 0.9404, 0.7756, 0.827], ["O", 0.5153, 0.0374, 0.9606], ["O", 0.5504, 0.8875, 0.7454], ["O", 0.8741, 0.2501, 0.8094], ["Ga", 0.0501, 0.3033, 0.6043], ["O", 0.8139, 0.0147, 0.4906], ["Ga", 0.1973, 0.4426, 0.9101], ["Ga", 0.1145, 0.128, 0.5319], ["O", 0.5168, 0.1477, 0.7616], ["Ga", 0.2878, 0.8036, 0.6577], ["O", 0.296, 0.0267, 0.7417], ["O", 0.4324, 0.7259, 0.8702], ["Ga", 0.9779, 0.9045, 0.8596], ["Ga", 0.2647, 0.5094, 0.6556], ["Ga", 0.1642, 0.3829, 0.7415], ["Ga", 0.9103, 0.5571, 0.7507], ["Ga", 0.3383, 0.1597, 0.5727], ["O", 0.2836, 0.5067, 0.5513], ["Ga", 0.1351, 0.0373, 0.6257], ["O", 0.0216, 0.6753, 0.7415], ["O", 0.8722, 0.9089, 0.9921], ["O", 0.9409, 0.9623, 0.7447], ["O", 0.2332, 0.2459, 0.7173], ["O", 0.3128, 0.6542, 0.6345], ["Ga", 0.8055, 0.6786, 0.828], ["Ga", 0.3384, 0.9225, 0.5156], ["Ga", 0.9275, 0.0851, 0.6722], ["O", 0.6246, 0.8274, 0.6228], ["Ga", 0.3647, 0.3937, 0.5211], ["O", 0.7979, 0.2775, 0.4819], ["Ga", 0.903, 0.3665, 0.52], ["O", 0.6321, 0.0164, 0.6802], ["Ta", 0.5326, 0.4415, 0.7693], ["O", 0.0886, 0.0276, 0.6861], ["O", 0.9823, 0.7372, 0.947], ["O", 0.2015, 0.3979, 0.7968], ["Ga", 0.7933, 0.383, 0.8237], ["O", 0.287, 0.0733, 0.5274], ["O", 0.5582, 0.5911, 0.6544], ["O", 0.2784, 0.7701, 0.7155], ["O", 0.1823, 0.1415, 0.8817], ["O", 0.4832, 0.6575, 0.57], ["O", 0.4331, 0.7588, 0.9517], ["O", 0.7063, 0.747, 0.6981], ["O", 0.5252, 0.014, 0.8259], ["O", 0.8578, 0.9568, 0.6526], ["O", 0.6452, 0.3478, 0.799], ["O", 0.5141, 0.4927, 0.9033], ["O", 0.3595, 0.9691, 0.8805], ["Ga", 0.3172, 0.6648, 0.5718], ["O", 0.1077, 0.3458, 0.952], ["O", 0.8824, 0.2945, 0.9772], ["O", 0.3742, 0.8452, 0.7982], ["Ga", 0.5969, 0.9989, 0.5514], ["O", 0.3713, 0.3852, 0.6532], ["O", 0.8122, 0.5025, 0.7082], ["Ga", 0.4903, 0.031, 0.6489], ["O", 0.4013, 0.9132, 0.6737], ["O", 0.3887, 0.2517, 0.9389], ["Ga", 0.6535, 0.7579, 0.7548], ["O", 0.4095, 0.3489, 0.7529], ["O", 0.4831, 0.0451, 0.5912], ["O", 0.0641, 0.1495, 0.7673], ["O", 0.2594, 0.3146, 0.4891], ["Ga", 0.6135, 0.0403, 0.7369], ["O", 0.2213, 0.5185, 0.7121], ["O", 0.2972, 0.1657, 0.8107], ["O", 0.6754, 0.1446, 0.5517], ["O", 0.3098, 0.5056, 0.951], ["O", 0.8761, 0.1953, 0.7115], ["Ga", 0.1842, 0.6573, 0.7405], ["O", 0.2664, 0.9593, 0.9515]]}, "definitions": "The barrier for holes is the channel's valence edge less the insulator's, and that for electrons is the insulator's conduction edge less the channel's. By our own rule, the glass's valence edge passes over one filled level for every 20 anions, which in oxides usually puts it 0.2 to 0.7 eV under the highest, and with nitrogen can put it further. Its conduction edge passes over up to as many empty levels that are spread over fewer than ten atoms.", "run_times": ["r²SCAN and HSE06 on the channel's crystal in our DFT code (8 atoms): 44 s on 16 vCPUs (Intel Xeon).", "melt, quench and vibrations of the glass with PET-MAD, 6 runs (120 atoms): 2,611 to 5,065 s each on 4 vCPUs (AMD EPYC).", "r²SCAN relaxation of the glass in our DFT code, 6 runs (120 atoms): 136 to 478 s each on 16 vCPUs (AMD EPYC, Intel Xeon).", "levels of the glass in our DFT code, once with HSE06 and twice with dielectric-dependent PBE0, 6 runs (120 atoms): 366 to 683 s each on 16 vCPUs (AMD EPYC).", "melt and quench of the insulator on the channel with PET-MAD, 10 runs (250 atoms): 560 to 2,364 s each on 16 vCPUs (AMD EPYC, Intel Xeon).", "r²SCAN relaxation of the stack in our DFT code, 10 runs (250 atoms): 265 to 621 s each on 16 vCPUs (AMD EPYC, Intel Xeon)."]}